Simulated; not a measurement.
{"material": "TiIr₃ on ZnTe(001)", "family": "metallic compounds on III–V and II–VI semiconductors", "design": {"semiconductor": "ZnTe", "face": "(001)", "contact": "TiIr3"}, "name": "TiIr₃ on ZnTe(001)", "semiconductor": "ZnTe", "semiconductor_face": "(001)", "contact": "TiIr3", "contact_structure": "relaxed from COD 1523588", "contact_space_group": "Pm-3m", "spin": "none, so any magnetic order is left out", "terminating_element": null, "segregated_element": null, "method": "Periodic cells of alternating semiconductor and contact, each with two interfaces and its own orientation of the contact, which takes the strain. The learned potential PET-MAD chose each cell's endings and arrangement. Our DFT code then relaxed all but the semiconductor's middle in r²SCAN (PAW, 480 eV). A barrier joins r²SCAN's Fermi level to the bulk's HSE06 band edges through the electrostatic potential in that middle, with spin–orbit coupling in the valence edge. It and the interface energy are means of the cell's two interfaces. The interface energy is against the bulk semiconductor and the strained contact, whose strain energy is the learned potential's, at the chemical potentials given, which are in the middle of any range that is left free, and against the pure element for any added atoms. That with no reservoir has each cell at the potentials that favour it least, of those that the two crystals allow. A relaxation has settled once its forces are under 0.12 eV/Å and the next step promises under 0.03 eV, or once they are under 0.35 eV/Å and two steps have gained under 0.03 eV.", "check_against_measurements": {"summary": "This method failed its comparison with measurements on such contacts. Against 47 published barriers of cleanly laid contacts on III–V crystals, nearly all pure metals and two on an antimony-covered face, it was 0.30 eV off (root mean square), and 0.19 eV too low on average. The difference between two contacts on one crystal was 0.22 eV off, which is worse than the 0.17 eV of predicting none, though the difference between two semiconductors under one metal did beat that. These compounds, the ordered alloys and interface energies are unchecked. So these values are this method's, and aren't known to be a real contact's.", "properties": {}}, "notes": ["with one cell, the barrier is that of the arrangement found, and another search could give a different one", "every interface is clean and at 0 K; the search lets the outer 3 to 4 Å of each crystal mix, which for a reactive metal can take up most or all of the contact, as that may be only 11 Å thick", "the search is short and can miss the lowest arrangement, and the barriers have no image lowering or band bending", "the k-mesh is shifted to leave out the zone's centre, so states at a band's very edge aren't sampled; a negative barrier means that the Fermi level lies in the band, and its size is rough", "VASP supplied the band edges' small steps from the k-mesh to the true extrema, and the spin–orbit shift", "the comparison with measurements above has no II–VI crystal; in a separate one, electron barriers on ZnS, ZnTe and CdTe were nearly 0.4 eV too low"], "caution": "Some of these results are doubtful; see the notes after them.", "electron_barrier_eV": 1.39, "hole_barrier_eV": 0.57, "hse06_band_gap_eV": 1.96, "interface_energy_J_per_m2": 1.05, "interface_energy_with_no_reservoir_J_per_m2": 1.92, "values_are": "means over the cells", "cells_without_a_result": 0, "barrier_standard_error_eV": 0.2, "barrier_standard_error_is": "from the difference between a cell's two interfaces", "chemical_potentials_against_the_elements_eV": {"Zn": -0.57, "Te": -0.57, "Ti": -1.57, "Ir": -0.52}, "cells": [{"contact_face": "(100)", "contact_strains_percent": [0.4, 0.4], "area_angstrom2": 74.8, "formula": "Ir49Te36Ti20Zn32", "electron_barrier_eV": 1.39, "hole_barrier_eV": 0.57, "interface_energy_J_per_m2": 1.05, "rough_electron_barriers_at_the_semiconductors_upper_and_lower_faces_from_the_field_in_its_middle_eV": [1.19, 1.58], "k_mesh": [4, 4, 1], "largest_force_eV_per_angstrom": 0.066, "relaxation_settled": true, "thickest_mixed_layer_angstrom": 0.1, "contact_atoms": 69, "contact_atoms_over_3.6_angstrom_from_the_semiconductors": 46, "structure_from_the_learned_potential": {"lattice_angstrom": [[8.647, 0.0, 0.0], [0.0, 8.647, 0.0], [-2.123, 1.47, 40.091]], "species": ["Ir", "Ir", "Ir", "Ir", "Ir", "Ir", "Ir", "Ir", "Ir", "Ir", "Ti", "Ti", "Zn", "Ti", "Ti", "Ti", "Ir", "Ir", "Ir", "Ir", "Te", "Te", "Te", "Te", "Zn", "Zn", "Zn", "Te", "Te", "Te", "Te", "Zn", "Zn", "Zn", "Zn", "Te", "Te", "Te", "Te", "Zn", "Zn", "Zn", "Zn", "Te", "Te", "Te", "Te", "Zn", "Zn", "Zn", "Zn", "Te", "Te", "Te", "Te", "Zn", "Zn", "Zn", "Zn", "Te", "Te", "Te", "Te", "Zn", "Zn", "Zn", "Zn", "Te", "Te", "Te", "Te", "Zn", "Zn", "Zn", "Zn", "Te", "Te", "Te", "Te", "Zn", "Zn", "Te", "Te", "Te", "Zn", "Te", "Zn", "Ir", "Ir", "Ir", "Ir", "Ir", "Ti", "Ti", "Ti", "Ti", "Ti", "Ir", "Ir", "Ir", "Ir", "Ir", "Ir", "Ir", "Ir", "Ir", "Ir", "Ti", "Ti", "Ti", "Ti", "Ti", "Ir", "Ir", "Ir", "Ir", "Ir", "Ir", "Ir", "Ir", "Ir", "Ir", "Ir", "Ir", "Ir", "Ir", "Ir", "Ti", "Ti", "Ti", "Ti", "Ti", "Ir", "Ir", "Ir", "Ir", "Ir"], "cartesian_positions_angstrom": [[2.286, 8.267, -16.986], [5.731, 1.362, -16.972], [7.494, 6.524, -16.945], [3.141, 2.225, -16.957], [4.014, 4.821, -16.948], [1.439, 5.664, -16.945], [6.613, 3.943, -16.94], [0.552, 3.079, -16.933], [4.885, 7.398, -16.919], [8.336, 0.489, -16.914], [0.642, 7.396, -15.192], [3.951, 0.501, -15.194], [6.598, 8.277, -15.149], [5.748, 5.631, -15.159], [7.448, 2.243, -15.154], [2.292, 3.942, -15.134], [4.866, 3.099, -15.059], [8.349, 4.787, -15.01], [1.443, 1.292, -15.01], [3.144, 6.588, -14.994], [7.611, 6.57, -13.165], [5.588, 1.375, -13.165], [4.004, 4.896, -13.132], [0.559, 2.927, -13.13], [2.308, 8.274, -13.124], [1.905, 2.465, -10.686], [6.672, 6.351, -10.602], [2.18, 8.641, -10.255], [6.476, 3.976, -9.917], [6.516, 0.115, -9.951], [2.134, 4.77, -9.812], [4.342, 8.648, -8.466], [8.657, 8.621, -8.449], [4.332, 4.332, -8.38], [8.611, 4.318, -8.361], [4.324, 6.52, -6.878], [4.3, 2.141, -6.888], [0.001, 6.505, -6.862], [0.025, 2.124, -6.878], [6.486, 2.162, -5.35], [6.486, 6.486, -5.35], [2.162, 2.162, -5.35], [2.162, 6.486, -5.35], [6.486, 4.324, -3.822], [6.486, 8.647, -3.822], [2.162, 4.324, -3.822], [2.162, 8.647, -3.822], [0.0, 0.0, -2.293], [0.0, 4.324, -2.293], [4.324, 0.0, -2.293], [4.324, 4.324, -2.293], [0.0, 2.162, -0.764], [0.0, 6.486, -0.764], [4.324, 2.162, -0.764], [4.324, 6.486, -0.764], [2.162, 6.486, 0.764], [2.162, 2.162, 0.764], [6.486, 6.486, 0.764], [6.486, 2.162, 0.764], [2.162, 8.647, 2.293], [2.162, 4.324, 2.293], [6.486, 8.647, 2.293], [6.486, 4.324, 2.293], [4.324, 4.324, 3.822], [4.324, 0.0, 3.822], [8.647, 4.324, 3.822], [8.647, 0.0, 3.822], [4.324, 6.486, 5.35], [4.324, 2.162, 5.35], [8.647, 6.486, 5.35], [8.647, 2.162, 5.35], [6.47, 2.153, 6.89], [6.482, 6.414, 6.872], [2.166, 2.19, 6.88], [2.179, 6.525, 6.871], [2.045, 4.374, 8.352], [6.861, 4.288, 8.419], [6.049, 8.566, 8.428], [2.232, 0.055, 8.649], [4.451, 4.47, 8.973], [8.435, 8.389, 9.125], [8.142, 7.107, 11.563], [6.246, 2.094, 11.574], [4.396, 5.408, 11.577], [2.645, 0.233, 11.595], [1.033, 3.529, 11.632], [5.296, 8.073, 11.616], [4.465, 1.062, 13.402], [6.221, 6.304, 13.412], [1.064, 8.032, 13.467], [2.739, 4.534, 13.492], [7.948, 2.812, 13.526], [0.185, 5.389, 13.623], [7.131, 0.248, 13.637], [5.351, 3.677, 13.642], [3.562, 7.152, 13.641], [1.897, 1.92, 13.659], [4.496, 5.423, 15.376], [7.937, 7.13, 15.392], [5.354, 8.01, 15.394], [7.08, 4.547, 15.401], [6.203, 1.943, 15.405], [1.036, 3.679, 15.413], [3.63, 2.812, 15.407], [2.77, 0.22, 15.418], [1.886, 6.271, 15.417], [0.161, 1.082, 15.428], [0.161, 5.408, 17.388], [5.348, 3.688, 17.382], [1.894, 1.957, 17.394], [7.076, 0.217, 17.384], [3.629, 7.142, 17.384], [2.772, 4.549, 17.344], [7.932, 2.815, 17.342], [4.488, 1.082, 17.35], [1.025, 7.997, 17.342], [6.218, 6.282, 17.336], [1.025, 3.682, 19.275], [6.214, 1.953, 19.279], [2.761, 0.222, 19.277], [7.95, 7.142, 19.279], [4.493, 5.414, 19.278], [1.898, 6.272, 19.277], [7.076, 4.553, 19.276], [3.622, 2.82, 19.276], [0.161, 1.09, 19.27], [5.353, 8.003, 19.283], [0.16, 5.413, 21.161], [5.354, 3.68, 21.172], [1.892, 1.954, 21.16], [7.079, 0.226, 21.166], [3.618, 7.145, 21.171], [2.757, 4.549, 21.22], [7.935, 2.823, 21.211], [4.489, 1.078, 21.24], [1.032, 8.004, 21.206], [6.22, 6.275, 21.228]]}, "structure_relaxed_in_r2scan": {"lattice_angstrom": [[8.647, 0.0, 0.0], [0.0, 8.647, 0.0], [-2.116, 1.461, 40.077]], "species": ["Ir", "Ir", "Ir", "Ir", "Ir", "Ir", "Ir", "Ir", "Ir", "Ir", "Ti", "Ti", "Zn", "Ti", "Ti", "Ti", "Ir", "Ir", "Ir", "Ir", "Te", "Te", "Te", "Te", "Zn", "Zn", "Zn", "Te", "Te", "Te", "Te", "Zn", "Zn", "Zn", "Zn", "Te", "Te", "Te", "Te", "Zn", "Zn", "Zn", "Zn", "Te", "Te", "Te", "Te", "Zn", "Zn", "Zn", "Zn", "Te", "Te", "Te", "Te", "Zn", "Zn", "Zn", "Zn", "Te", "Te", "Te", "Te", "Zn", "Zn", "Zn", "Zn", "Te", "Te", "Te", "Te", "Zn", "Zn", "Zn", "Zn", "Te", "Te", "Te", "Te", "Zn", "Zn", "Te", "Te", "Te", "Zn", "Te", "Zn", "Ir", "Ir", "Ir", "Ir", "Ir", "Ti", "Ti", "Ti", "Ti", "Ti", "Ir", "Ir", "Ir", "Ir", "Ir", "Ir", "Ir", "Ir", "Ir", "Ir", "Ti", "Ti", "Ti", "Ti", "Ti", "Ir", "Ir", "Ir", "Ir", "Ir", "Ir", "Ir", "Ir", "Ir", "Ir", "Ir", "Ir", "Ir", "Ir", "Ir", "Ti", "Ti", "Ti", "Ti", "Ti", "Ir", "Ir", "Ir", "Ir", "Ir"], "cartesian_positions_angstrom": [[2.283, 8.273, -16.979], [5.723, 1.364, -16.98], [7.49, 6.535, -16.954], [3.135, 2.222, -16.957], [4.009, 4.825, -16.956], [1.431, 5.674, -16.948], [6.606, 3.952, -16.939], [0.554, 3.084, -16.938], [4.883, 7.411, -16.912], [8.325, 0.488, -16.913], [0.641, 7.38, -15.203], [3.944, 0.53, -15.199], [6.593, 8.284, -15.1], [5.765, 5.651, -15.188], [7.426, 2.238, -15.187], [2.288, 3.947, -15.163], [4.867, 3.12, -15.062], [8.343, 4.78, -15.019], [1.445, 1.302, -15.028], [3.128, 6.582, -15.015], [7.645, 6.553, -13.157], [5.572, 1.406, -13.159], [4.009, 4.908, -13.169], [0.562, 2.921, -13.163], [2.293, 8.274, -13.111], [1.902, 2.431, -10.717], [6.669, 6.355, -10.607], [2.186, 8.606, -10.267], [6.475, 3.976, -9.911], [6.522, 0.125, -9.942], [2.142, 4.735, -9.823], [4.357, 8.647, -8.468], [8.654, 8.612, -8.443], [4.332, 4.328, -8.38], [8.614, 4.31, -8.364], [4.323, 6.516, -6.875], [4.298, 2.139, -6.882], [0.003, 6.494, -6.856], [0.028, 2.121, -6.874], [6.486, 2.162, -5.35], [6.486, 6.486, -5.35], [2.162, 2.162, -5.35], [2.162, 6.486, -5.35], [6.486, 4.324, -3.822], [6.486, 8.647, -3.822], [2.162, 4.324, -3.822], [2.162, 8.647, -3.822], [0.0, 0.0, -2.293], [0.0, 4.324, -2.293], [4.324, 0.0, -2.293], [4.324, 4.324, -2.293], [0.0, 2.162, -0.764], [0.0, 6.486, -0.764], [4.324, 2.162, -0.764], [4.324, 6.486, -0.764], [2.162, 6.486, 0.764], [2.162, 2.162, 0.764], [6.486, 6.486, 0.764], [6.486, 2.162, 0.764], [2.162, 8.647, 2.293], [2.162, 4.324, 2.293], [6.486, 8.647, 2.293], [6.486, 4.324, 2.293], [4.324, 4.324, 3.822], [4.324, 0.0, 3.822], [8.647, 4.324, 3.822], [8.647, 0.0, 3.822], [4.324, 6.486, 5.35], [4.324, 2.162, 5.35], [8.647, 6.486, 5.35], [8.647, 2.162, 5.35], [6.471, 2.163, 6.894], [6.481, 6.416, 6.87], [2.164, 2.199, 6.891], [2.179, 6.534, 6.88], [2.025, 4.382, 8.353], [6.85, 4.296, 8.418], [6.068, 8.569, 8.432], [2.245, 0.064, 8.669], [4.435, 4.471, 8.986], [8.448, 8.39, 9.175], [8.171, 7.099, 11.593], [6.252, 2.109, 11.599], [4.37, 5.417, 11.596], [2.64, 0.218, 11.614], [1.042, 3.521, 11.659], [5.285, 8.086, 11.628], [4.486, 1.071, 13.424], [6.225, 6.304, 13.427], [1.06, 8.029, 13.488], [2.736, 4.541, 13.5], [7.948, 2.803, 13.536], [0.181, 5.378, 13.661], [7.127, 0.244, 13.654], [5.355, 3.692, 13.665], [3.578, 7.156, 13.668], [1.901, 1.911, 13.688], [4.5, 5.424, 15.38], [7.936, 7.13, 15.389], [5.36, 8.014, 15.392], [7.079, 4.547, 15.401], [6.207, 1.942, 15.401], [1.035, 3.681, 15.416], [3.628, 2.814, 15.39], [2.779, 0.219, 15.407], [1.893, 6.269, 15.403], [0.166, 1.076, 15.417], [0.169, 5.414, 17.397], [5.349, 3.683, 17.392], [1.899, 1.953, 17.394], [7.077, 0.218, 17.389], [3.631, 7.142, 17.39], [2.774, 4.548, 17.34], [7.933, 2.814, 17.342], [4.487, 1.088, 17.35], [1.034, 8.0, 17.34], [6.223, 6.277, 17.335], [1.03, 3.677, 19.27], [6.213, 1.949, 19.269], [2.763, 0.222, 19.264], [7.95, 7.148, 19.27], [4.493, 5.412, 19.276], [1.903, 6.271, 19.269], [7.079, 4.551, 19.264], [3.625, 2.818, 19.266], [0.163, 1.089, 19.264], [5.355, 8.002, 19.268], [0.163, 5.411, 21.146], [5.36, 3.679, 21.156], [1.887, 1.947, 21.146], [7.091, 0.225, 21.153], [3.624, 7.146, 21.156], [2.752, 4.555, 21.196], [7.94, 2.823, 21.185], [4.491, 1.08, 21.229], [1.038, 8.003, 21.184], [6.231, 6.269, 21.201]]}}], "notes_on_the_results": {"notes": ["in cell 1 the two interfaces together are rich in the semiconductor's anions, as the search could choose among a face's endings and add atoms; a real contact with fewer to draw on could have another barrier", "the search could add or remove atoms at the chemical potentials given, as if from a reservoir, and the interface energy includes what that gained; had the two crystals been their only source, with pure elements left over, the same cells would give 1.92 J/m², or less if those elements reacted in turn", "the calculated gap is 0.2 to 0.4 eV narrower than the measured one"]}, "run_times": ["structure search with the learned potential PET-MAD (137 atoms): 1,217 s on 16 vCPUs (AMD EPYC).", "r²SCAN relaxation in our DFT code (137 atoms): 207 s on 16 vCPUs (AMD EPYC).", "r²SCAN single point in our DFT code (137 atoms): 372 s on 60 vCPUs (AMD EPYC)."]}